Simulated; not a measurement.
{"subject": "Segregation of Sb to the coincidence interface of Mo(110) with Al-terminated α-Al2O3(0001)", "series": ["Guests at the coincidence interface of Mo(110) with Al-terminated α-Al2O3(0001), in which the guest changes", "Sb at the interfaces of Mo (bcc), in which the other material or the faces that meet changes"], "method": "Plane-wave PAW r²SCAN, at a cutoff of 540 eV, with no spin–orbit coupling, zero-point energy or entropy. The periodic cell has 150 sites and one guest for every 0.77 nm² of the interface, 8.2 Å from its images. Its size is fixed, and its second interface, whose atoms are held, is 13.8 Å away across the Mo. The learned potential PET-MAD proposed forms at the interface from 34 starts. r²SCAN relaxed 7 of those forms, mostly the likeliest to be lowest. The perfect crystal, in a cell of 128 sites, was searched likewise. The starts had the guest both on sites and in holes, and an atom that it replaces goes to the perfect crystal. A guest beside a vacancy wasn't tried, and a large one may lie lower there. Nor was it tried on the sites of the Al2O3 or inside that, where it may lie lower. Relaxations ran to 0.015 eV/Å, looser than the program's default, on 5 k-points with a Gaussian smearing of 0.25 eV. Each energy is a single point on 31 k-points, at a smearing of 0.15 eV, with a search for lower electronic states, extrapolated to no smearing. In those the program solves a few k-points and interpolates to the rest, which isn't its default, and the search's trials take a coarser mesh. The other cells' meshes are about as dense. The other methods are such single points on r²SCAN's lowest structures, scaled to their own volume of Mo: PBEsol (510 eV, lengths × 0.9932) and RPBE (510 eV, lengths × 1.008). Neighbours are an element's atoms up to 1.25 times as far as its nearest. A segregation energy is a form's energy less that of the guest's lowest form in the perfect crystal, so a negative one means that the interface binds it. Whether the guest would dissolve or precipitate isn't tested.", "known_errors": "In our tests on 6 cases at interfaces, twice the area moved the lowest segregation energy by 0.04 eV on average (8% of the mean size, and at most 0.11 eV), and the change in the work of separation by 0.07 eV on average (8% of the mean size, and at most 0.18 eV). Harder searches on other potentials found a form over 0.05 eV lower, in the bulk or at the interface, in none of 20 random cases, and on the faces in 4 of 20. None of those tests had a compound wire or SiO2. ", "lab_check": "Too few measurements could be compared to pass or fail our segregation energies at interfaces. Against the only one, a loosely measured enthalpy at Al's interface with Al₂O₃, r²SCAN bound the guest too weakly, by 57% of the measured size.", "clean_interface": {"method": "r²SCAN", "surface_cells_of_wire_and_partner": [11, 4], "angle_between_their_shortest_lattice_vectors_deg": 7.1, "wire_strain_percent": 0, "partner_principal_strains_percent": [2.4, -3.9], "wire_thickness_A": 13.8, "partner_thickness_A": 10.2, "wire_atoms_in_a_full_layer": 11, "wire_atoms_added_at_the_interface": 4, "wires_outer_layers": [{"atoms": 4, "spacing_from_the_partners_first_layer_A": 0.72}, {"atoms": 11, "spacing_from_the_partners_first_layer_A": 2.68}], "pairs_across_the_interface": {"Mo-Al": {"shortest_A": 2.71, "within_3.3_A": {"pairs_per_nm2": 31.1, "mean_A": 3.03}}, "Mo-O": {"shortest_A": 1.98, "within_2.64_A": {"pairs_per_nm2": 14.2, "mean_A": 2.2}}}, "work_of_separation_J_m2": 2.13, "parted_face": "The faces keep the interface's own arrangement or number of atoms, so they aren't both perfect.", "work_of_adhesion_against_a_perfect_face_J_m2": 1.45, "work_of_parting_one_layer_within_the_wire_J_m2": 5.92, "found_by": "learned potentials' searches over translations and the number of the wire's atoms, with the lowest forms relaxed in r²SCAN. The orientation and termination were chosen, and the interface was kept sharp.", "works_between_the_materials": "They're of this form in a slab with the oxide's far face bare, since a second interface raises them."}, "in_the_perfect_crystal": [{"form": "in place of Mo", "r²SCAN": {"site_without_the_guest": {"neighbours": "14 Mo at a mean 2.91 Å", "Voronoi_volume_A3": 15.6}, "guest_to_neighbours_A": {"Mo": [2.79, 2.79, 2.79, 2.79, 2.79, 2.8, 2.8, 2.8, 3.15, 3.15, 3.15, 3.15, 3.15, 3.15]}, "guest_Voronoi_volume_A3": 16.5, "largest_move_of_the_host_A": 0.07, "guest_Bader_charge_e": -0.5}}], "at_the_interface": [{"form": "in place of Mo, 1.6 Å from the plane", "such_places_per_nm2": 1.3, "r²SCAN": {"site_without_the_guest": {"neighbours": "11 Mo at a mean 2.89 Å and 1 Al at a mean 3.07 Å", "Voronoi_volume_A3": 17.7}, "guest_to_neighbours_A": {"Mo": [2.79, 2.81, 2.82, 2.86, 2.91, 2.94, 2.97, 3.09, 3.1, 3.3, 3.35], "Al": [3.03], "O": [3.48, 3.77, 3.85]}, "guest_Voronoi_volume_A3": 19.4, "largest_move_of_the_host_A": 0.19, "guest_Bader_charge_e": -0.58, "segregation_energy_eV": -1.43}}, {"form": "in place of Mo, 1.6 Å from the plane (the roomiest site)", "such_places_per_nm2": 1.3, "r²SCAN": {"site_without_the_guest": {"neighbours": "11 Mo at a mean 2.89 Å, 1 Al at a mean 3.18 Å and 4 O at a mean 4.09 Å", "Voronoi_volume_A3": 17.9}, "guest_to_neighbours_A": {"Mo": [2.77, 2.8, 2.81, 2.83, 2.84, 2.93, 2.98, 3.02, 3.22, 3.35, 3.4], "Al": [3.19, 3.93], "O": [3.49, 3.81, 4.12, 4.15]}, "guest_Voronoi_volume_A3": 19.6, "largest_move_of_the_host_A": 0.21, "guest_Bader_charge_e": -0.55, "segregation_energy_eV": -1.33}}, {"form": "in place of Mo, 1.6 Å from the plane", "such_places_per_nm2": 1.3, "r²SCAN": {"site_without_the_guest": {"neighbours": "11 Mo at a mean 2.89 Å and 1 Al at a mean 2.91 Å", "Voronoi_volume_A3": 17.1}, "guest_to_neighbours_A": {"Mo": [2.79, 2.8, 2.8, 2.82, 2.94, 2.94, 2.99, 3.12, 3.14, 3.37, 3.38], "Al": [2.85], "O": [3.58, 3.67, 3.97, 4.28]}, "guest_Voronoi_volume_A3": 19.1, "largest_move_of_the_host_A": 0.24, "guest_Bader_charge_e": -0.79, "segregation_energy_eV": -1.24}}, {"form": "in place of Mo, 1.6 Å from the plane", "such_places_per_nm2": 1.3, "r²SCAN": {"site_without_the_guest": {"neighbours": "10 Mo at a mean 2.88 Å, 2 Al at a mean 3.09 Å and 1 O at a mean 3.49 Å", "Voronoi_volume_A3": 17.3}, "guest_to_neighbours_A": {"Mo": [2.78, 2.78, 2.82, 2.82, 2.85, 2.86, 3.04, 3.19, 3.2, 3.24], "Al": [2.99, 3.24], "O": [3.31]}, "guest_Voronoi_volume_A3": 18.8, "largest_move_of_the_host_A": 0.16, "guest_Bader_charge_e": -0.71, "segregation_energy_eV": -1.2}}, {"form": "in place of Mo, 1.5 Å from the plane", "such_places_per_nm2": 1.3, "r²SCAN": {"site_without_the_guest": {"neighbours": "11 Mo at a mean 2.89 Å, 2 Al at a mean 3.37 Å and 3 O at a mean 3.95 Å", "Voronoi_volume_A3": 17.3}, "guest_to_neighbours_A": {"Mo": [2.76, 2.79, 2.82, 2.85, 2.85, 2.89, 2.96, 2.98, 3.23, 3.3, 3.33], "Al": [3.13, 3.49], "O": [3.31, 3.98, 4.1]}, "guest_Voronoi_volume_A3": 18.8, "largest_move_of_the_host_A": 0.24, "guest_Bader_charge_e": -0.57, "segregation_energy_eV": -1.06}}, {"form": "in place of Mo, 1.6 Å from the plane", "such_places_per_nm2": 1.3, "r²SCAN": {"site_without_the_guest": {"neighbours": "10 Mo at a mean 2.83 Å", "Voronoi_volume_A3": 17.3}, "guest_to_neighbours_A": {"Mo": [2.64, 2.75, 2.76, 2.78, 2.85, 2.89, 2.94, 2.95, 3.21, 3.23], "Al": [3.49, 3.87, 4.28], "O": [3.52, 4.06, 4.17, 4.32]}, "guest_Voronoi_volume_A3": 18.5, "largest_move_of_the_host_A": 0.14, "guest_Bader_charge_e": -0.53, "segregation_energy_eV": -0.9}}, {"form": "in place of Mo, 0.3 Å from the plane, towards the Al2O3 (the tightest site)", "such_places_per_nm2": 1.3, "r²SCAN": {"site_without_the_guest": {"neighbours": "3 O at a mean 2.22 Å, 6 Mo at a mean 2.71 Å and 4 Al at a mean 2.88 Å", "Voronoi_volume_A3": 12.4}, "guest_to_neighbours_A": {"O": [2.31, 2.35, 2.82], "Mo": [2.55, 2.6, 2.69, 2.78, 2.9, 2.93], "Al": [2.75, 2.93, 2.98, 3.32]}, "guest_Voronoi_volume_A3": 14.3, "largest_move_of_the_host_A": 0.27, "guest_Bader_charge_e": -0.08, "segregation_energy_eV": 1.35}}], "lowest_form": {"segregation_energy_eV": {"r²SCAN": -1.43, "PBEsol": -1.28, "RPBE": -1.28}, "agreement": "The methods agree on the sign. In r²SCAN, PBEsol and RPBE the interface binds the guest. They span 0.15 eV, or 10% of the largest."}, "cohesion": {"method": "The cell is parted between its two materials by 13 Å of vacuum, with a dipole correction, and relaxed. The change in the work of separation is the guest's energy on the faces less that in its lowest form at the interface (Rice and Wang's measure), so a positive one strengthens it and a negative one embrittles it. This is ideal brittle parting, with no plasticity, and it matters only as far as the guest gathers there. r²SCAN relaxed 4 of the potential's forms on the faces. The two materials stay joined at the cell's second interface.", "lab_check": "This sort missed its lab check, of the sign of a guest's effect on adhesion. With the guest in the lowest form that counted on either face, r²SCAN (in some cases r²SCAN+rVV10) had the right sign in 12 of 13 cases where it lowers a measured adhesion, and in 6 of 11 where it raises one (3 of 11 before we found values on oxides' faces unsound, and stopped counting them). With the guest kept on the wire's face those were 9 of 13 and 9 of 11. Most of the measurements are loose, and a bare face can be far more reactive than a real one.", "with_the_guest_on_the_face_of_the_wire": {"form": "in place of Mo, 0.2 Å beyond the outermost plane of the face of Mo, which is only of adatoms", "r²SCAN": {"site_without_the_guest": {"neighbours": "4 Mo at a mean 2.57 Å"}, "guest_off_that_site_A": 0.33, "guest_to_neighbours_A": {"Mo": [2.75, 2.79, 2.8, 2.96, 3.21]}, "largest_move_of_the_host_A": 0.19, "guest_Bader_charge_e": -0.5, "change_in_work_function_eV": 0.3, "segregation_energy_eV": -3.87}, "change_in_work_of_separation_eV_per_guest": {"r²SCAN": -2.45, "PBEsol": -2.44, "RPBE": -2.37}, "at_this_coverage": {"r²SCAN": {"J_m2": -0.51, "percent_of_the_clean_work": -23.9}}, "agreement": "The methods agree on the sign. In r²SCAN, PBEsol and RPBE it lowers the work of this parting, which may not be the easiest. They span 0.08 eV, or 3% of the largest."}, "with_the_guest_on_the_face_of_the_other_material": "No value is given. In this cell a guest there can trade electrons with the wire, through the second interface, which it couldn't once they were parted. "}, "structure": {"about": "The lowest form at the interface, relaxed in r²SCAN, in Å, from the guest outwards. The interface is normal to z.", "cell": [[6.367, 5.145, 0.0], [-5.457, 7.718, 0.0], [0.177, 0.092, 24.071]], "atoms": "Sb 0.00 0.00 0.00; Mo 1.00 -2.60 -0.20; Mo -2.80 -0.03 -0.24; Mo -0.96 2.65 -0.22; Mo 2.84 0.11 -0.28; Mo -0.90 -1.25 -2.47; Mo 2.10 -1.05 1.77; Mo 0.89 1.32 -2.51; Al 0.25 1.52 2.61; Mo -1.78 -2.51 -0.23; Mo 1.74 2.54 -0.34; Mo 1.81 -1.25 -2.46; Mo -1.81 1.31 -2.50; O 1.25 0.20 3.25; O -0.78 -1.45 3.39; O -1.27 1.31 3.39; Al -1.32 -2.95 2.60; Mo 0.08 4.07 1.69; Mo -3.69 -1.71 1.70; O 1.51 -2.61 3.27; Mo -3.62 2.59 -0.31; Mo 3.67 -2.54 -0.30; Mo -3.62 -1.24 -2.48; Mo 0.01 -3.81 -2.52; Al -1.77 -0.19 4.24; Mo 3.65 1.34 -2.50; Mo -0.01 3.89 -2.50; O 0.99 3.07 3.33; Mo 0.00 0.03 -4.72; O -3.38 -0.41 3.35; Al 0.63 -1.33 4.58; Al -4.14 0.98 2.45; O 3.64 -0.68 3.35; Al 2.58 -3.71 2.18; Mo 4.63 -1.20 1.68; Al 2.73 0.57 4.27; Mo -0.87 -5.05 -0.29; O 3.34 2.13 3.30; O -1.42 3.94 3.26; Mo 2.73 -3.82 -2.49; Mo 0.99 5.22 -0.32; Mo 4.56 -1.24 -2.50; Mo -4.55 1.35 -2.49; O -3.54 2.54 3.18; Mo 0.91 -2.53 -4.70; Mo -2.72 0.04 -4.71; Mo 2.74 0.04 -4.72; Mo -0.92 2.61 -4.72; O -0.36 -0.01 5.51; O -0.62 -4.40 3.33; Al -2.07 2.52 4.58; Mo -1.82 -2.53 -4.71; Mo 1.81 2.60 -4.72; Al 0.88 -4.05 4.28; O 2.18 -0.91 5.48; O 1.88 1.69 5.44; O -2.65 1.00 5.46; Al -0.04 4.36 4.39; O -2.35 -1.56 5.52; Al 2.47 3.27 4.66; O 0.10 -2.88 5.50; O -0.54 2.95 5.51; Mo 3.63 -2.53 -4.70; Mo -3.63 2.61 -4.70; Al 0.31 1.53 6.37; O 0.54 5.81 3.22; Al 5.13 -0.58 4.60; O 4.14 0.68 5.52; Mo -0.90 -5.09 -4.72; Mo 0.91 5.19 -4.71; Al -1.74 -0.22 6.87; Mo -0.91 -1.24 -6.94; O 2.36 -3.89 5.48; Mo 0.92 1.33 -6.94; Al -1.50 -2.96 6.40; O 1.42 4.52 5.51; Mo 1.82 -1.24 -6.94; Mo -1.82 1.33 -6.94; Al 3.03 -2.32 6.36; Al 2.80 0.42 6.90; O 4.61 -2.16 5.46; Al -4.22 0.91 6.37; O 0.37 -5.46 5.45; O 1.19 0.31 7.69; O -1.08 1.33 7.64; O -0.90 -1.63 7.68; Mo 0.00 -3.82 -6.93; Mo -3.63 -1.24 -6.94; Mo 3.63 1.32 -6.94; Mo 0.00 3.90 -6.94; Al 0.98 -4.06 6.88; Al 0.08 4.29 6.95; O 0.94 2.87 7.65; O 1.66 -2.53 7.69; Mo 2.72 -3.81 -6.93; O -3.36 -0.31 7.67; Mo 4.54 -1.25 -6.95; Mo -4.55 1.33 -6.94; O 3.64 -0.97 7.71; O 3.46 1.96 7.69; O -3.62 2.27 7.67; O -0.64 -4.20 7.69; Al 0.62 -1.30 8.73; O -1.55 4.20 7.69; Al 0.33 1.45 8.95; Mo 0.01 0.04 -9.20; Al -2.08 2.59 8.70; Mo -0.94 2.59 -9.12; Mo 0.93 -2.52 -9.15; Al 2.44 3.21 8.71; Al -1.49 -3.03 8.99; Mo -2.75 0.04 -9.20; Mo 2.74 0.04 -9.21; Mo -1.84 -2.51 -9.15; O 0.74 5.85 7.66; Mo 1.84 2.60 -9.17; O -0.23 -0.06 9.77; Al 3.09 -2.36 8.99; Al -4.19 0.83 8.94; O -0.60 2.75 9.75; Al 5.19 -0.62 8.73; Mo 3.61 -2.52 -9.19; O 1.82 1.77 9.87; O 2.09 -1.16 9.92; Mo -3.64 2.62 -9.19; O 0.05 -2.75 9.86; O -2.67 1.18 9.83; O -2.47 -1.77 9.83; Mo -0.92 -5.12 -9.16; Al -1.84 -0.23 10.39; Mo 0.92 5.22 -9.15; Al 2.71 0.39 10.42; O 4.34 0.63 9.86; O 1.63 4.47 9.78; O 2.60 -3.86 9.90; O 4.61 -2.02 9.88; Al 0.96 -4.13 10.40; Al 0.01 4.26 10.40; O 0.32 -5.64 9.82; Mo -0.91 -1.22 -11.26; Mo 0.93 1.37 -11.36; Mo -1.83 1.35 -11.31; Mo 1.80 -1.25 -11.39; Mo -0.02 3.88 -11.10; Mo -0.01 -3.77 -11.18; Mo 3.70 1.32 -11.29; Mo -3.68 -1.26 -11.38; Mo -4.60 1.34 -11.37; Mo 2.71 -3.84 -11.42; Mo 4.55 -1.33 -11.42"}, "run_times": ["relaxations with the learned potential PET-MAD, which propose the guest's sites, 3 runs (128 to 150 atoms): 89 to 219 s each on 16 vCPUs (AMD EPYC, Intel Xeon).", "r²SCAN relaxation, 13 runs (128 to 150 atoms): 162 to 787 s each on 8 vCPUs (AMD EPYC, AMD EPYC 9755, Intel Xeon).", "r²SCAN single point, with a search for lower electronic states, in the DFT code, 2 runs (128 to 150 atoms): 38 to 55 s each on one H200.", "r²SCAN single point, with a search for lower electronic states, in the DFT code, 11 runs (128 to 150 atoms): 404 to 2,678 s each on 16 vCPUs (AMD EPYC, Intel Xeon).", "PBEsol stresses of the perfect crystal, for its lattice, in the DFT code (1 atoms): 5 s on 16 vCPUs (AMD EPYC).", "PBEsol single point, with a search for lower electronic states, in the DFT code, 4 runs (128 to 150 atoms): 354 to 701 s each on 16 vCPUs (Intel Xeon, Intel Xeon 6975P-C).", "PBEsol single point, with a search for lower electronic states, in the DFT code, 3 runs (128 to 150 atoms): 30 to 36 s each on one H200.", "RPBE stresses of the perfect crystal, for its lattice, in the DFT code (1 atoms): 4 s on 16 vCPUs (AMD EPYC).", "RPBE single point, with a search for lower electronic states, in the DFT code, 4 runs (128 to 150 atoms): 328 to 953 s each on 16 vCPUs (Intel Xeon, Intel Xeon 6975P-C).", "RPBE single point, with a search for lower electronic states, in the DFT code, 3 runs (128 to 150 atoms): 22 to 30 s each on one H200.", "r²SCAN relaxation (150 atoms): 20 s on one H200.", "r²SCAN relaxation, 5 runs (150 to 151 atoms): 297 to 622 s each on 16 vCPUs (AMD EPYC, AMD EPYC 9755, Intel Xeon)."]}